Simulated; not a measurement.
{"series": "The structure and bands of amorphous In–Zn oxides", "what_changes": "Zn's share of the cations, and the rate of cooling where the members' names differ in it", "about": "These values are gathered from the members' own records, and the series may have further members that aren't given here. A pair of members is compared in the methods that have both. The methods disagree on it if two put it in opposite orders, each by more than any stated margin, and it's otherwise too close to tell if one is within that margin. Signs are counted likewise. A percentage is null where the mean size is within the margin. Agreement between methods doesn't show that they're right.", "quantities": [{"quantity": "gap, in eV", "methods_and_checks": ["Plane-wave PAW calculations in the DFT code, on periodic amorphous cells of about 72 metal atoms, which a learned potential quenched and r²SCAN relaxed. The other methods are single points there, and the nuclei are at rest. DD-PBE0 has 1/ε∞ of exact exchange, and HISS is a double range-separated hybrid. DD-RSH-CAM has Thomas and Fermi's range here, counting the d shells, which isn't fitted to ε(q) as the published method's is. Each value is from six to eight cells, which the methods share, so they can agree on a difference that is only the cells' scatter. Cells that began to crystallise were dropped, and r²SCAN aged the rest by keeping the lower forms that passing defects set off. Real films are sputtered or grown, and not quenched. The gap is from the highest filled level to the lowest empty one. The former is a localised tail state, so it isn't a Tauc gap. Before any ageing, eight cells of InGaZnO₄ that were three times as large had mean gaps at Γ 11 ± 4% narrower in r²SCAN and 7 ± 2% in HSE06 than eight of this size (with standard errors). So the gap isn't converged in size, probably since a larger cell holds a deeper tail state. Against measured films, r²SCAN's densities of InGaZnO₄, In₂O₃ and Ga₂O₃ were 2.3% off and the peaks of six bond lengths 0.9% (root mean squares), within our bars of 5 and 2%. Ten measured gaps, of eight compositions from In:Ga:Zn 1:0:1 to Ga₂O₃, were compared with the nearest of ours. On average HSE06's were 21% too narrow, which misses our bar of 15%, r²SCAN's 56%, TASK's 25% and those of G₀W₀ on r²SCAN 6%, while HISS's were 8% too wide, DD-PBE0's 9% and DD-RSH-CAM's 34%. A measured gap is an extrapolated onset, which leaves out the tail states that set these. HSE06's changes with composition were off by 18% of the measured changes (0.14 eV), within our bar of 50%. With no bar set, for InGaZnO₄ and Ga₂O₃ the root of DD-PBE0's ε∞ was 3 to 5% under the refractive index at 620 to 980 nm, and that ε∞ with the ions' part was 1 and 10% over the static permittivity. The masses and edges weren't checked."], "members": [{"member": "In:Ga:Zn = 1:0:0, cooled at 30 K/ps", "note": "r²SCAN's standard error over 7 cells is 0.03. The two DD hybrids take 1/ε∞ = 0.243.", "r²SCAN": 1.04, "TASK": 1.95, "HSE06": 1.99, "HISS": 2.92, "DD-PBE0": 2.61, "DD-RSH-CAM": 3.32, "G₀W₀ on r²SCAN": 2.14}, {"member": "In:Ga:Zn = 5:0:1, cooled at 30 K/ps", "note": "r²SCAN's standard error over 7 cells is 0.05. The two DD hybrids take 1/ε∞ = 0.244.", "r²SCAN": 0.85, "TASK": 1.71, "HSE06": 1.86, "HISS": 2.76, "DD-PBE0": 2.49, "DD-RSH-CAM": 3.27, "G₀W₀ on r²SCAN": 2.08}, {"member": "In:Ga:Zn = 2:0:1, cooled at 30 K/ps", "note": "r²SCAN's standard error over 8 cells is 0.03. The two DD hybrids take 1/ε∞ = 0.246.", "r²SCAN": 0.86, "TASK": 1.71, "HSE06": 1.9, "HISS": 2.78, "DD-PBE0": 2.55, "DD-RSH-CAM": 3.34, "G₀W₀ on r²SCAN": 2.17}, {"member": "In:Ga:Zn = 1:0:1, cooled at 10 K/ps", "note": "r²SCAN's standard error over 7 cells is 0.03. The two DD hybrids take 1/ε∞ = 0.248.", "r²SCAN": 0.9, "TASK": 1.75, "HSE06": 1.97, "HISS": 2.86, "DD-PBE0": 2.64, "DD-RSH-CAM": 3.46, "G₀W₀ on r²SCAN": 2.27}, {"member": "In:Ga:Zn = 1:0:2, cooled at 10 K/ps", "note": "r²SCAN's standard error over 7 cells is 0.03. The two DD hybrids take 1/ε∞ = 0.249. A warning on G₀W₀ on r²SCAN: gw_unconverged_gap (in 1 of 7 cells).", "r²SCAN": 0.94, "TASK": 1.81, "HSE06": 2.04, "HISS": 2.94, "DD-PBE0": 2.72, "DD-RSH-CAM": 3.55, "G₀W₀ on r²SCAN": 2.34}, {"member": "In:Ga:Zn = 1:0:3, cooled at 30 K/ps", "note": "r²SCAN's standard error over 7 cells is 0.02. The two DD hybrids take 1/ε∞ = 0.252.", "r²SCAN": 0.94, "TASK": 1.8, "HSE06": 2.06, "HISS": 2.94, "DD-PBE0": 2.76, "DD-RSH-CAM": 3.62, "G₀W₀ on r²SCAN": 2.39}, {"member": "In:Ga:Zn = 1:0:5, cooled at 30 K/ps", "note": "r²SCAN's standard error over 6 cells is 0.03. The two DD hybrids take 1/ε∞ = 0.253. A warning on G₀W₀ on r²SCAN: gw_unconverged_gap (in 1 of 6 cells).", "r²SCAN": 0.92, "TASK": 1.79, "HSE06": 2.04, "HISS": 2.93, "DD-PBE0": 2.76, "DD-RSH-CAM": 3.61, "G₀W₀ on r²SCAN": 2.37}], "agreement": {"margin": 0.1, "all methods": {"on_each_member's_sign": {"agree": 7, "disagree": 0}, "on_each_pair's_order": {"agree": 0, "disagree": 4, "too_close_to_tell": 17}}, "TASK against r²SCAN": {"on_each_member's_sign": {"agree": 7, "disagree": 0}, "on_each_pair's_order": {"agree": 4, "disagree": 0, "too_close_to_tell": 17}, "mean_difference": 0.867, "mean_absolute_difference_as_percent_of_the_mean_size": 94.1, "mean_absolute_difference_in_changes_between_members_as_percent_of_their_mean_size": null}, "HSE06 against r²SCAN": {"on_each_member's_sign": {"agree": 7, "disagree": 0}, "on_each_pair's_order": {"agree": 1, "disagree": 0, "too_close_to_tell": 20}, "mean_difference": 1.06, "mean_absolute_difference_as_percent_of_the_mean_size": 114.9, "mean_absolute_difference_in_changes_between_members_as_percent_of_their_mean_size": null}, "HISS against r²SCAN": {"on_each_member's_sign": {"agree": 7, "disagree": 0}, "on_each_pair's_order": {"agree": 2, "disagree": 0, "too_close_to_tell": 19}, "mean_difference": 1.95, "mean_absolute_difference_as_percent_of_the_mean_size": 212.1, "mean_absolute_difference_in_changes_between_members_as_percent_of_their_mean_size": null}, "DD-PBE0 against r²SCAN": {"on_each_member's_sign": {"agree": 7, "disagree": 0}, "on_each_pair's_order": {"agree": 1, "disagree": 1, "too_close_to_tell": 19}, "mean_difference": 1.73, "mean_absolute_difference_as_percent_of_the_mean_size": 187.3, "mean_absolute_difference_in_changes_between_members_as_percent_of_their_mean_size": null}, "DD-RSH-CAM against r²SCAN": {"on_each_member's_sign": {"agree": 7, "disagree": 0}, "on_each_pair's_order": {"agree": 0, "disagree": 2, "too_close_to_tell": 19}, "mean_difference": 2.53, "mean_absolute_difference_as_percent_of_the_mean_size": 274.7, "mean_absolute_difference_in_changes_between_members_as_percent_of_their_mean_size": null}, "G₀W₀ on r²SCAN against r²SCAN": {"on_each_member's_sign": {"agree": 7, "disagree": 0}, "on_each_pair's_order": {"agree": 0, "disagree": 2, "too_close_to_tell": 19}, "mean_difference": 1.33, "mean_absolute_difference_as_percent_of_the_mean_size": 144.3, "mean_absolute_difference_in_changes_between_members_as_percent_of_their_mean_size": null}}}, {"quantity": "valence edge against a reference at the O atoms, in eV", "methods_and_checks": ["Plane-wave PAW calculations in the DFT code, on periodic amorphous cells of about 72 metal atoms, which a learned potential quenched and r²SCAN relaxed. The other methods are single points there, and the nuclei are at rest. DD-PBE0 has 1/ε∞ of exact exchange, and HISS is a double range-separated hybrid. DD-RSH-CAM has Thomas and Fermi's range here, counting the d shells, which isn't fitted to ε(q) as the published method's is. Each value is from six to eight cells, which the methods share, so they can agree on a difference that is only the cells' scatter. Cells that began to crystallise were dropped, and r²SCAN aged the rest by keeping the lower forms that passing defects set off. Real films are sputtered or grown, and not quenched. An edge's zero is the electrostatic potential within 0.5 Å of the O nuclei, less the free atom's, as a mean. It depends on the PAW datasets, so only changes between films in one method mean anything. Those aren't band offsets, since the zero moves with O's neighbours, as a core level does. Before any ageing, eight cells of InGaZnO₄ that were three times as large had mean gaps at Γ 11 ± 4% narrower in r²SCAN and 7 ± 2% in HSE06 than eight of this size (with standard errors). So the gap isn't converged in size, probably since a larger cell holds a deeper tail state."], "members": [{"member": "In:Ga:Zn = 1:0:0, cooled at 30 K/ps", "note": "r²SCAN's standard error over 7 cells is 0.03. The two DD hybrids take 1/ε∞ = 0.243.", "r²SCAN": -10.49, "TASK": -11.04, "HSE06": -11.2, "HISS": -12.25, "DD-PBE0": -11.56, "DD-RSH-CAM": -12.3}, {"member": "In:Ga:Zn = 5:0:1, cooled at 30 K/ps", "note": "r²SCAN's standard error over 7 cells is 0.04. The two DD hybrids take 1/ε∞ = 0.244.", "r²SCAN": -10.25, "TASK": -10.76, "HSE06": -11.03, "HISS": -12.06, "DD-PBE0": -11.4, "DD-RSH-CAM": -12.22}, {"member": "In:Ga:Zn = 2:0:1, cooled at 30 K/ps", "note": "r²SCAN's standard error over 8 cells is 0.03. The two DD hybrids take 1/ε∞ = 0.246.", "r²SCAN": -10.19, "TASK": -10.69, "HSE06": -11.0, "HISS": -12.01, "DD-PBE0": -11.38, "DD-RSH-CAM": -12.2}, {"member": "In:Ga:Zn = 1:0:1, cooled at 10 K/ps", "note": "r²SCAN's standard error over 7 cells is 0.02. The two DD hybrids take 1/ε∞ = 0.248.", "r²SCAN": -10.14, "TASK": -10.63, "HSE06": -10.97, "HISS": -11.98, "DD-PBE0": -11.36, "DD-RSH-CAM": -12.23}, {"member": "In:Ga:Zn = 1:0:2, cooled at 10 K/ps", "note": "r²SCAN's standard error over 7 cells is 0.03. The two DD hybrids take 1/ε∞ = 0.249.", "r²SCAN": -10.1, "TASK": -10.6, "HSE06": -10.94, "HISS": -11.96, "DD-PBE0": -11.34, "DD-RSH-CAM": -12.21}, {"member": "In:Ga:Zn = 1:0:3, cooled at 30 K/ps", "note": "r²SCAN's standard error over 7 cells is 0.02. The two DD hybrids take 1/ε∞ = 0.252.", "r²SCAN": -10.04, "TASK": -10.53, "HSE06": -10.89, "HISS": -11.91, "DD-PBE0": -11.32, "DD-RSH-CAM": -12.22}, {"member": "In:Ga:Zn = 1:0:5, cooled at 30 K/ps", "note": "r²SCAN's standard error over 6 cells is 0.02. The two DD hybrids take 1/ε∞ = 0.253.", "r²SCAN": -9.99, "TASK": -10.48, "HSE06": -10.84, "HISS": -11.86, "DD-PBE0": -11.27, "DD-RSH-CAM": -12.17}], "agreement": {"margin": 0.09, "all methods": {"on_each_member's_sign": {"agree": 7, "disagree": 0}, "on_each_pair's_order": {"agree": 2, "disagree": 0, "too_close_to_tell": 19}}, "TASK against r²SCAN": {"on_each_member's_sign": {"agree": 7, "disagree": 0}, "on_each_pair's_order": {"agree": 15, "disagree": 0, "too_close_to_tell": 6}, "mean_difference": -0.504, "mean_absolute_difference_as_percent_of_the_mean_size": 5.0, "mean_absolute_difference_in_changes_between_members_as_percent_of_their_mean_size": 11.4}, "HSE06 against r²SCAN": {"on_each_member's_sign": {"agree": 7, "disagree": 0}, "on_each_pair's_order": {"agree": 12, "disagree": 0, "too_close_to_tell": 9}, "mean_difference": -0.81, "mean_absolute_difference_as_percent_of_the_mean_size": 8.0, "mean_absolute_difference_in_changes_between_members_as_percent_of_their_mean_size": 29.4}, "HISS against r²SCAN": {"on_each_member's_sign": {"agree": 7, "disagree": 0}, "on_each_pair's_order": {"agree": 13, "disagree": 0, "too_close_to_tell": 8}, "mean_difference": -1.83, "mean_absolute_difference_as_percent_of_the_mean_size": 18.0, "mean_absolute_difference_in_changes_between_members_as_percent_of_their_mean_size": 24.4}, "DD-PBE0 against r²SCAN": {"on_each_member's_sign": {"agree": 7, "disagree": 0}, "on_each_pair's_order": {"agree": 8, "disagree": 0, "too_close_to_tell": 13}, "mean_difference": -1.2, "mean_absolute_difference_as_percent_of_the_mean_size": 11.8, "mean_absolute_difference_in_changes_between_members_as_percent_of_their_mean_size": 46.8}, "DD-RSH-CAM against r²SCAN": {"on_each_member's_sign": {"agree": 7, "disagree": 0}, "on_each_pair's_order": {"agree": 2, "disagree": 0, "too_close_to_tell": 19}, "mean_difference": -2.05, "mean_absolute_difference_as_percent_of_the_mean_size": 20.2, "mean_absolute_difference_in_changes_between_members_as_percent_of_their_mean_size": 81.1}}}, {"quantity": "conduction edge against a reference at the O atoms, in eV", "methods_and_checks": ["Plane-wave PAW calculations in the DFT code, on periodic amorphous cells of about 72 metal atoms, which a learned potential quenched and r²SCAN relaxed. The other methods are single points there, and the nuclei are at rest. DD-PBE0 has 1/ε∞ of exact exchange, and HISS is a double range-separated hybrid. DD-RSH-CAM has Thomas and Fermi's range here, counting the d shells, which isn't fitted to ε(q) as the published method's is. Each value is from six to eight cells, which the methods share, so they can agree on a difference that is only the cells' scatter. Cells that began to crystallise were dropped, and r²SCAN aged the rest by keeping the lower forms that passing defects set off. Real films are sputtered or grown, and not quenched. An edge's zero is the electrostatic potential within 0.5 Å of the O nuclei, less the free atom's, as a mean. It depends on the PAW datasets, so only changes between films in one method mean anything. Those aren't band offsets, since the zero moves with O's neighbours, as a core level does."], "members": [{"member": "In:Ga:Zn = 1:0:0, cooled at 30 K/ps", "note": "r²SCAN's standard error over 7 cells is 0.01. The two DD hybrids take 1/ε∞ = 0.243.", "r²SCAN": -9.45, "TASK": -9.09, "HSE06": -9.21, "HISS": -9.33, "DD-PBE0": -8.95, "DD-RSH-CAM": -8.98}, {"member": "In:Ga:Zn = 5:0:1, cooled at 30 K/ps", "note": "r²SCAN's standard error over 7 cells is 0.008. The two DD hybrids take 1/ε∞ = 0.244.", "r²SCAN": -9.41, "TASK": -9.05, "HSE06": -9.17, "HISS": -9.3, "DD-PBE0": -8.91, "DD-RSH-CAM": -8.95}, {"member": "In:Ga:Zn = 2:0:1, cooled at 30 K/ps", "note": "r²SCAN's standard error over 8 cells is 0.009. The two DD hybrids take 1/ε∞ = 0.246.", "r²SCAN": -9.34, "TASK": -8.98, "HSE06": -9.09, "HISS": -9.22, "DD-PBE0": -8.83, "DD-RSH-CAM": -8.87}, {"member": "In:Ga:Zn = 1:0:1, cooled at 10 K/ps", "note": "r²SCAN's standard error over 7 cells is 0.01. The two DD hybrids take 1/ε∞ = 0.248.", "r²SCAN": -9.24, "TASK": -8.88, "HSE06": -9.0, "HISS": -9.13, "DD-PBE0": -8.72, "DD-RSH-CAM": -8.77}, {"member": "In:Ga:Zn = 1:0:2, cooled at 10 K/ps", "note": "r²SCAN's standard error over 7 cells is 0.008. The two DD hybrids take 1/ε∞ = 0.249.", "r²SCAN": -9.15, "TASK": -8.79, "HSE06": -8.9, "HISS": -9.02, "DD-PBE0": -8.62, "DD-RSH-CAM": -8.66}, {"member": "In:Ga:Zn = 1:0:3, cooled at 30 K/ps", "note": "r²SCAN's standard error over 7 cells is 0.01. The two DD hybrids take 1/ε∞ = 0.252.", "r²SCAN": -9.1, "TASK": -8.73, "HSE06": -8.84, "HISS": -8.96, "DD-PBE0": -8.55, "DD-RSH-CAM": -8.6}, {"member": "In:Ga:Zn = 1:0:5, cooled at 30 K/ps", "note": "r²SCAN's standard error over 6 cells is 0.01. The two DD hybrids take 1/ε∞ = 0.253.", "r²SCAN": -9.07, "TASK": -8.69, "HSE06": -8.8, "HISS": -8.93, "DD-PBE0": -8.51, "DD-RSH-CAM": -8.56}], "agreement": {"margin": 0.03, "all methods": {"on_each_member's_sign": {"agree": 7, "disagree": 0}, "on_each_pair's_order": {"agree": 19, "disagree": 0, "too_close_to_tell": 2}}, "TASK against r²SCAN": {"on_each_member's_sign": {"agree": 7, "disagree": 0}, "on_each_pair's_order": {"agree": 20, "disagree": 0, "too_close_to_tell": 1}, "mean_difference": 0.364, "mean_absolute_difference_as_percent_of_the_mean_size": 3.9, "mean_absolute_difference_in_changes_between_members_as_percent_of_their_mean_size": 4.1}, "HSE06 against r²SCAN": {"on_each_member's_sign": {"agree": 7, "disagree": 0}, "on_each_pair's_order": {"agree": 20, "disagree": 0, "too_close_to_tell": 1}, "mean_difference": 0.25, "mean_absolute_difference_as_percent_of_the_mean_size": 2.7, "mean_absolute_difference_in_changes_between_members_as_percent_of_their_mean_size": 7.2}, "HISS against r²SCAN": {"on_each_member's_sign": {"agree": 7, "disagree": 0}, "on_each_pair's_order": {"agree": 19, "disagree": 0, "too_close_to_tell": 2}, "mean_difference": 0.124, "mean_absolute_difference_as_percent_of_the_mean_size": 1.3, "mean_absolute_difference_in_changes_between_members_as_percent_of_their_mean_size": 8.2}, "DD-PBE0 against r²SCAN": {"on_each_member's_sign": {"agree": 7, "disagree": 0}, "on_each_pair's_order": {"agree": 20, "disagree": 0, "too_close_to_tell": 1}, "mean_difference": 0.524, "mean_absolute_difference_as_percent_of_the_mean_size": 5.7, "mean_absolute_difference_in_changes_between_members_as_percent_of_their_mean_size": 15.4}, "DD-RSH-CAM against r²SCAN": {"on_each_member's_sign": {"agree": 7, "disagree": 0}, "on_each_pair's_order": {"agree": 19, "disagree": 0, "too_close_to_tell": 2}, "mean_difference": 0.481, "mean_absolute_difference_as_percent_of_the_mean_size": 5.2, "mean_absolute_difference_in_changes_between_members_as_percent_of_their_mean_size": 11.8}}}, {"quantity": "electron's effective mass, in m₀", "methods_and_checks": ["Plane-wave PAW calculations in the DFT code, on periodic amorphous cells of about 72 metal atoms, which a learned potential quenched and r²SCAN relaxed. The other methods are single points there, and the nuclei are at rest. Each value is from six to eight cells, which the methods share, so they can agree on a difference that is only the cells' scatter. Cells that began to crystallise were dropped, and r²SCAN aged the rest by keeping the lower forms that passing defects set off. Real films are sputtered or grown, and not quenched. The mass is the mean of three at the conduction band's minimum, with no carriers."], "members": [{"member": "In:Ga:Zn = 1:0:0, cooled at 30 K/ps", "note": "r²SCAN's standard error over 7 cells is 0.001.", "r²SCAN": 0.19, "TASK": 0.239, "HSE06": 0.213}, {"member": "In:Ga:Zn = 5:0:1, cooled at 30 K/ps", "note": "r²SCAN's standard error over 7 cells is 0.001.", "r²SCAN": 0.191, "TASK": 0.243, "HSE06": 0.217}, {"member": "In:Ga:Zn = 2:0:1, cooled at 30 K/ps", "note": "r²SCAN's standard error over 8 cells is 0.001.", "r²SCAN": 0.191, "TASK": 0.246, "HSE06": 0.221}, {"member": "In:Ga:Zn = 1:0:1, cooled at 10 K/ps", "note": "r²SCAN's standard error over 7 cells is 0.002.", "r²SCAN": 0.194, "TASK": 0.251, "HSE06": 0.228}, {"member": "In:Ga:Zn = 1:0:2, cooled at 10 K/ps", "note": "r²SCAN's standard error over 7 cells is 0.001.", "r²SCAN": 0.193, "TASK": 0.251, "HSE06": 0.23}, {"member": "In:Ga:Zn = 1:0:3, cooled at 30 K/ps", "note": "r²SCAN's standard error over 7 cells is 0.002.", "r²SCAN": 0.194, "TASK": 0.255, "HSE06": 0.234}, {"member": "In:Ga:Zn = 1:0:5, cooled at 30 K/ps", "note": "r²SCAN's standard error over 6 cells is 0.0006.", "r²SCAN": 0.193, "TASK": 0.258, "HSE06": 0.237}], "agreement": {"margin": 0.004, "all methods": {"on_each_member's_sign": {"agree": 7, "disagree": 0}, "on_each_pair's_order": {"agree": 0, "disagree": 0, "too_close_to_tell": 21}}, "TASK against r²SCAN": {"on_each_member's_sign": {"agree": 7, "disagree": 0}, "on_each_pair's_order": {"agree": 0, "disagree": 0, "too_close_to_tell": 21}, "mean_difference": 0.0567, "mean_absolute_difference_as_percent_of_the_mean_size": 29.5, "mean_absolute_difference_in_changes_between_members_as_percent_of_their_mean_size": null}, "HSE06 against r²SCAN": {"on_each_member's_sign": {"agree": 7, "disagree": 0}, "on_each_pair's_order": {"agree": 0, "disagree": 0, "too_close_to_tell": 21}, "mean_difference": 0.0334, "mean_absolute_difference_as_percent_of_the_mean_size": 17.4, "mean_absolute_difference_in_changes_between_members_as_percent_of_their_mean_size": null}}}, {"quantity": "optical permittivity ε∞", "methods_and_checks": ["Plane-wave PAW calculations in the DFT code, on periodic amorphous cells of about 72 metal atoms, which a learned potential quenched and r²SCAN relaxed. The other methods are single points there, and the nuclei are at rest. Each value is from six to eight cells, which the methods share, so they can agree on a difference that is only the cells' scatter. Cells that began to crystallise were dropped, and r²SCAN aged the rest by keeping the lower forms that passing defects set off. Real films are sputtered or grown, and not quenched. DD-PBE0's share of exact exchange is here 1.11 over r²SCAN's ε∞ of the cell."], "members": [{"member": "In:Ga:Zn = 1:0:0, cooled at 30 K/ps", "note": "r²SCAN's standard error over 7 cells is 0.02.", "r²SCAN": 4.51, "DD-PBE0": 4.11}, {"member": "In:Ga:Zn = 5:0:1, cooled at 30 K/ps", "note": "r²SCAN's standard error over 7 cells is 0.01.", "r²SCAN": 4.53, "DD-PBE0": 4.09}, {"member": "In:Ga:Zn = 2:0:1, cooled at 30 K/ps", "note": "r²SCAN's standard error over 8 cells is 0.01.", "r²SCAN": 4.54, "DD-PBE0": 4.06}, {"member": "In:Ga:Zn = 1:0:1, cooled at 10 K/ps", "note": "r²SCAN's standard error over 7 cells is 0.02.", "r²SCAN": 4.53, "DD-PBE0": 4.03}, {"member": "In:Ga:Zn = 1:0:2, cooled at 10 K/ps", "note": "r²SCAN's standard error over 7 cells is 0.02.", "r²SCAN": 4.55, "DD-PBE0": 4.01}, {"member": "In:Ga:Zn = 1:0:3, cooled at 30 K/ps", "note": "r²SCAN's standard error over 7 cells is 0.02.", "r²SCAN": 4.53, "DD-PBE0": 3.97}, {"member": "In:Ga:Zn = 1:0:5, cooled at 30 K/ps", "note": "r²SCAN's standard error over 6 cells is 0.01.", "r²SCAN": 4.54, "DD-PBE0": 3.95}], "agreement": {"margin": 0.05, "DD-PBE0 against r²SCAN": {"on_each_member's_sign": {"agree": 7, "disagree": 0}, "on_each_pair's_order": {"agree": 0, "disagree": 0, "too_close_to_tell": 21}, "mean_difference": -0.501, "mean_absolute_difference_as_percent_of_the_mean_size": 11.1, "mean_absolute_difference_in_changes_between_members_as_percent_of_their_mean_size": null}}}, {"quantity": "ions' part of the static permittivity", "methods_and_checks": ["Plane-wave PAW calculations in the DFT code, on periodic amorphous cells of about 72 metal atoms, which a learned potential quenched and r²SCAN relaxed. The other methods are single points there, and the nuclei are at rest. Each value is from six to eight cells, which the methods share, so they can agree on a difference that is only the cells' scatter. Cells that began to crystallise were dropped, and r²SCAN aged the rest by keeping the lower forms that passing defects set off. Real films are sputtered or grown, and not quenched. The ions' part is harmonic and at fixed strain, and one soft mode can raise it greatly, so a film's is its cells' median."], "members": [{"member": "In:Ga:Zn = 1:0:0, cooled at 30 K/ps", "note": "r²SCAN's standard error over 7 cells is 0.6.", "r²SCAN": 11.8}, {"member": "In:Ga:Zn = 5:0:1, cooled at 30 K/ps", "note": "r²SCAN's standard error over 7 cells is 0.5.", "r²SCAN": 11.3}, {"member": "In:Ga:Zn = 2:0:1, cooled at 30 K/ps", "note": "r²SCAN's standard error over 8 cells is 0.2.", "r²SCAN": 10.2}, {"member": "In:Ga:Zn = 1:0:1, cooled at 10 K/ps", "note": "r²SCAN's standard error over 7 cells is 0.2.", "r²SCAN": 10.6}, {"member": "In:Ga:Zn = 1:0:2, cooled at 10 K/ps", "note": "r²SCAN's standard error over 7 cells is 0.8.", "r²SCAN": 10.1}, {"member": "In:Ga:Zn = 1:0:3, cooled at 30 K/ps", "note": "r²SCAN's standard error over 7 cells is 0.3.", "r²SCAN": 9.3}, {"member": "In:Ga:Zn = 1:0:5, cooled at 30 K/ps", "note": "r²SCAN's standard error over 6 cells is 0.4.", "r²SCAN": 8.2}]}, {"quantity": "density, in g/cm³", "methods_and_checks": ["Plane-wave PAW calculations in the DFT code, on periodic amorphous cells of about 72 metal atoms, which a learned potential quenched and r²SCAN relaxed. The other methods are single points there, and the nuclei are at rest. Each value is from six to eight cells, which the methods share, so they can agree on a difference that is only the cells' scatter. Cells that began to crystallise were dropped, and r²SCAN aged the rest by keeping the lower forms that passing defects set off. Real films are sputtered or grown, and not quenched."], "members": [{"member": "In:Ga:Zn = 1:0:0, cooled at 30 K/ps", "note": "r²SCAN's standard error over 7 cells is 0.04.", "r²SCAN": 6.77}, {"member": "In:Ga:Zn = 5:0:1, cooled at 30 K/ps", "note": "r²SCAN's standard error over 7 cells is 0.02.", "r²SCAN": 6.63}, {"member": "In:Ga:Zn = 2:0:1, cooled at 30 K/ps", "note": "r²SCAN's standard error over 8 cells is 0.02.", "r²SCAN": 6.48}, {"member": "In:Ga:Zn = 1:0:1, cooled at 10 K/ps", "note": "r²SCAN's standard error over 7 cells is 0.03.", "r²SCAN": 6.32}, {"member": "In:Ga:Zn = 1:0:2, cooled at 10 K/ps", "note": "r²SCAN's standard error over 7 cells is 0.03.", "r²SCAN": 6.17}, {"member": "In:Ga:Zn = 1:0:3, cooled at 30 K/ps", "note": "r²SCAN's standard error over 7 cells is 0.03.", "r²SCAN": 6.03}, {"member": "In:Ga:Zn = 1:0:5, cooled at 30 K/ps", "note": "r²SCAN's standard error over 6 cells is 0.03.", "r²SCAN": 5.92}]}, {"quantity": "mean In–O bond, in Å", "methods_and_checks": ["Plane-wave PAW calculations in the DFT code, on periodic amorphous cells of about 72 metal atoms, which a learned potential quenched and r²SCAN relaxed. The other methods are single points there, and the nuclei are at rest. Each value is from six to eight cells, which the methods share, so they can agree on a difference that is only the cells' scatter. Cells that began to crystallise were dropped, and r²SCAN aged the rest by keeping the lower forms that passing defects set off. Real films are sputtered or grown, and not quenched. A metal atom is bonded to each O within 2.65 Å for In, 2.4 for Ga and 2.5 for Zn."], "members": [{"member": "In:Ga:Zn = 1:0:0, cooled at 30 K/ps", "note": "r²SCAN's standard error over 7 cells is 0.003.", "r²SCAN": 2.179}, {"member": "In:Ga:Zn = 5:0:1, cooled at 30 K/ps", "note": "r²SCAN's standard error over 7 cells is 0.002.", "r²SCAN": 2.181}, {"member": "In:Ga:Zn = 2:0:1, cooled at 30 K/ps", "note": "r²SCAN's standard error over 8 cells is 0.001.", "r²SCAN": 2.179}, {"member": "In:Ga:Zn = 1:0:1, cooled at 10 K/ps", "note": "r²SCAN's standard error over 7 cells is 0.002.", "r²SCAN": 2.184}, {"member": "In:Ga:Zn = 1:0:2, cooled at 10 K/ps", "note": "r²SCAN's standard error over 7 cells is 0.003.", "r²SCAN": 2.184}, {"member": "In:Ga:Zn = 1:0:3, cooled at 30 K/ps", "note": "r²SCAN's standard error over 7 cells is 0.001.", "r²SCAN": 2.179}, {"member": "In:Ga:Zn = 1:0:5, cooled at 30 K/ps", "note": "r²SCAN's standard error over 6 cells is 0.002.", "r²SCAN": 2.18}]}, {"quantity": "mean number of bonds of In", "methods_and_checks": ["Plane-wave PAW calculations in the DFT code, on periodic amorphous cells of about 72 metal atoms, which a learned potential quenched and r²SCAN relaxed. The other methods are single points there, and the nuclei are at rest. Each value is from six to eight cells, which the methods share, so they can agree on a difference that is only the cells' scatter. Cells that began to crystallise were dropped, and r²SCAN aged the rest by keeping the lower forms that passing defects set off. Real films are sputtered or grown, and not quenched. A metal atom is bonded to each O within 2.65 Å for In, 2.4 for Ga and 2.5 for Zn."], "members": [{"member": "In:Ga:Zn = 1:0:0, cooled at 30 K/ps", "note": "r²SCAN's standard error over 7 cells is 0.03.", "r²SCAN": 5.5}, {"member": "In:Ga:Zn = 5:0:1, cooled at 30 K/ps", "note": "r²SCAN's standard error over 7 cells is 0.02.", "r²SCAN": 5.5}, {"member": "In:Ga:Zn = 2:0:1, cooled at 30 K/ps", "note": "r²SCAN's standard error over 8 cells is 0.02.", "r²SCAN": 5.47}, {"member": "In:Ga:Zn = 1:0:1, cooled at 10 K/ps", "note": "r²SCAN's standard error over 7 cells is 0.03.", "r²SCAN": 5.49}, {"member": "In:Ga:Zn = 1:0:2, cooled at 10 K/ps", "note": "r²SCAN's standard error over 7 cells is 0.05.", "r²SCAN": 5.49}, {"member": "In:Ga:Zn = 1:0:3, cooled at 30 K/ps", "note": "r²SCAN's standard error over 7 cells is 0.02.", "r²SCAN": 5.42}, {"member": "In:Ga:Zn = 1:0:5, cooled at 30 K/ps", "note": "r²SCAN's standard error over 6 cells is 0.05.", "r²SCAN": 5.36}]}, {"quantity": "mean number of bonds of O", "methods_and_checks": ["Plane-wave PAW calculations in the DFT code, on periodic amorphous cells of about 72 metal atoms, which a learned potential quenched and r²SCAN relaxed. The other methods are single points there, and the nuclei are at rest. Each value is from six to eight cells, which the methods share, so they can agree on a difference that is only the cells' scatter. Cells that began to crystallise were dropped, and r²SCAN aged the rest by keeping the lower forms that passing defects set off. Real films are sputtered or grown, and not quenched. A metal atom is bonded to each O within 2.65 Å for In, 2.4 for Ga and 2.5 for Zn."], "members": [{"member": "In:Ga:Zn = 1:0:0, cooled at 30 K/ps", "note": "r²SCAN's standard error over 7 cells is 0.02.", "r²SCAN": 3.67}, {"member": "In:Ga:Zn = 5:0:1, cooled at 30 K/ps", "note": "r²SCAN's standard error over 7 cells is 0.01.", "r²SCAN": 3.74}, {"member": "In:Ga:Zn = 2:0:1, cooled at 30 K/ps", "note": "r²SCAN's standard error over 8 cells is 0.008.", "r²SCAN": 3.79}, {"member": "In:Ga:Zn = 1:0:1, cooled at 10 K/ps", "note": "r²SCAN's standard error over 7 cells is 0.02.", "r²SCAN": 3.85}, {"member": "In:Ga:Zn = 1:0:2, cooled at 10 K/ps", "note": "r²SCAN's standard error over 7 cells is 0.02.", "r²SCAN": 3.94}, {"member": "In:Ga:Zn = 1:0:3, cooled at 30 K/ps", "note": "r²SCAN's standard error over 7 cells is 0.02.", "r²SCAN": 3.96}, {"member": "In:Ga:Zn = 1:0:5, cooled at 30 K/ps", "note": "r²SCAN's standard error over 6 cells is 0.02.", "r²SCAN": 3.99}]}, {"quantity": "mean Zn–O bond, in Å", "methods_and_checks": ["Plane-wave PAW calculations in the DFT code, on periodic amorphous cells of about 72 metal atoms, which a learned potential quenched and r²SCAN relaxed. The other methods are single points there, and the nuclei are at rest. Each value is from six to eight cells, which the methods share, so they can agree on a difference that is only the cells' scatter. Cells that began to crystallise were dropped, and r²SCAN aged the rest by keeping the lower forms that passing defects set off. Real films are sputtered or grown, and not quenched. A metal atom is bonded to each O within 2.65 Å for In, 2.4 for Ga and 2.5 for Zn."], "members": [{"member": "In:Ga:Zn = 5:0:1, cooled at 30 K/ps", "note": "r²SCAN's standard error over 7 cells is 0.004.", "r²SCAN": 2.024}, {"member": "In:Ga:Zn = 2:0:1, cooled at 30 K/ps", "note": "r²SCAN's standard error over 8 cells is 0.004.", "r²SCAN": 2.013}, {"member": "In:Ga:Zn = 1:0:1, cooled at 10 K/ps", "note": "r²SCAN's standard error over 7 cells is 0.004.", "r²SCAN": 2.002}, {"member": "In:Ga:Zn = 1:0:2, cooled at 10 K/ps", "note": "r²SCAN's standard error over 7 cells is 0.002.", "r²SCAN": 2.006}, {"member": "In:Ga:Zn = 1:0:3, cooled at 30 K/ps", "note": "r²SCAN's standard error over 7 cells is 0.004.", "r²SCAN": 2.006}, {"member": "In:Ga:Zn = 1:0:5, cooled at 30 K/ps", "note": "r²SCAN's standard error over 6 cells is 0.002.", "r²SCAN": 2.002}]}, {"quantity": "mean number of bonds of Zn", "methods_and_checks": ["Plane-wave PAW calculations in the DFT code, on periodic amorphous cells of about 72 metal atoms, which a learned potential quenched and r²SCAN relaxed. The other methods are single points there, and the nuclei are at rest. Each value is from six to eight cells, which the methods share, so they can agree on a difference that is only the cells' scatter. Cells that began to crystallise were dropped, and r²SCAN aged the rest by keeping the lower forms that passing defects set off. Real films are sputtered or grown, and not quenched. A metal atom is bonded to each O within 2.65 Å for In, 2.4 for Ga and 2.5 for Zn."], "members": [{"member": "In:Ga:Zn = 5:0:1, cooled at 30 K/ps", "note": "r²SCAN's standard error over 7 cells is 0.02.", "r²SCAN": 4.3}, {"member": "In:Ga:Zn = 2:0:1, cooled at 30 K/ps", "note": "r²SCAN's standard error over 8 cells is 0.04.", "r²SCAN": 4.23}, {"member": "In:Ga:Zn = 1:0:1, cooled at 10 K/ps", "note": "r²SCAN's standard error over 7 cells is 0.03.", "r²SCAN": 4.14}, {"member": "In:Ga:Zn = 1:0:2, cooled at 10 K/ps", "note": "r²SCAN's standard error over 7 cells is 0.01.", "r²SCAN": 4.14}, {"member": "In:Ga:Zn = 1:0:3, cooled at 30 K/ps", "note": "r²SCAN's standard error over 7 cells is 0.03.", "r²SCAN": 4.13}, {"member": "In:Ga:Zn = 1:0:5, cooled at 30 K/ps", "note": "r²SCAN's standard error over 6 cells is 0.03.", "r²SCAN": 4.11}]}]}